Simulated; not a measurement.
{"formula": "Ba3Ni4In4", "space_group": "I-43m", "property": "plasma frequency and Fermi velocity", "method": {"name": "r²SCAN", "program": "The DFT code and BoltzTraP2 26.3.1", "known_error": "In our tests on 28 metals, its plasma frequencies missed the measured ones by 13% in the median and were mostly too high, most of all in the magnets Fe and FeSn, at 1.7 and 2.6 times the measured."}, "notes": ["BoltzTraP2 interpolated the bands from 84 irreducible k-points. The sums over the Fermi surface are at 300 K, without spin–orbit coupling. The plasma frequency is Drude's, unscreened. All electrons are taken to have one mean free path λ, which isn't calculated. Correlations that make electrons heavier are left out."], "values": {"plasma_frequency_eV": 2.87, "rms_fermi_velocity_1e5_m_per_s": 3.38, "resistivity_times_mean_free_path_1e-16_ohm_m2": 21.4}, "structure": {"cell": {"a": 8.108}, "sites": [["Ba", "6b", 0, 0.5, 0.5], ["Ni", "8c", 0.1088, 0.1088, 0.1088], ["In", "8c", 0.297, 0.297, 0.297]], "relaxed_in": "r²SCAN", "starting_structure": "a calculated one from the Alexandria database"}, "ground_state": {"method": "r²SCAN", "program": "dft", "energy_above_hull_meV_per_atom": 114, "magnetic_order": "none"}, "notes_on_the_results": {"notes": ["On their own k-mesh, these sums have 0.67 states per eV and atom at the Fermi level."]}, "run_times": {"this_property": ["r²SCAN single point with band energies, 2 runs (11 atoms, 6×6×6 k-mesh): 20 s (bands at 20 k-points) and 31 s (bands at 47 k-points) on 4 vCPUs (AMD EPYC).", "r²SCAN single point with band energies, 3 runs (11 atoms, 6×6×6 k-mesh): from 13 s (bands at 84 k-points) to 42 s (bands at 320 k-points) on 16 vCPUs (AMD EPYC), summing to 96 s.", "BoltzTraP2, band interpolation and Boltzmann transport, 3 runs (11 atoms): from 3 s (8 bands, 47 irreducible k-points) to 4 s (7 bands, 20 irreducible k-points) on 4 vCPUs (AMD EPYC), summing to 10 s.", "Together these used 30 vCPU-minutes."]}}